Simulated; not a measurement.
{"formula": "C10H7N5O2", "space_group": "Cc", "property": "relaxed structure and formation energy", "method": {"name": "r²SCAN+rVV10", "program": "dft", "known_error": "On molecular and organic crystals with hydrogen in our tests, none with a Hubbard U, it put 14 formation energies 0.1 eV per atom below their measured enthalpies, and made volumes 5% too small, on average. Its competing phases and elements may have used any of our builds. Put on one zero, their energies agreed within 0.13 meV per atom in nine of ten, but about one magnetic run in fifty ended in another state."}, "notes": ["The hull is built from a list of measured and predicted phases of these elements, in the same method. Most of those were relaxed by a learned potential and then loosely by DFT, which in a few left the potential's cell as it was.", "The formation energy leaves out zero-point energy, which matters with so much hydrogen, and in our tests those of compounds rich in N–H bonds lay 0.06 to 0.19 eV per atom below their measured enthalpies.", "The cohesive energy is relative to free atoms, and not to free molecules.", "An organic compound can lie far above the hull and still keep, since its bonds change only over high barriers.", "The groups are judged by their atoms' distances, and leave out bonds to metals.", "A label such as C1 counts that element's sites, in the structure's order.", "The formation energy is relative to graphite, H₂ molecules, O₂ molecules and N₂ molecules.", "Our list of phases has no other structure of this formula, so none was compared."], "caution": "Some of these results are doubtful; see the notes after them.", "structure": {"cell": {"a": 3.623, "b": 26.749, "c": 10.02, "beta": 93.35}, "sites": [["C", "4a", 0, 0.0415, 0], ["C", "4a", 0.0489, 0.1286, 0.054], ["C", "4a", 0.0668, 0.2139, 0.6546], ["C", "4a", 0.1233, 0.0788, 0.087], ["C", "4a", 0.2385, 0.3959, 0.3457], ["C", "4a", 0.2608, 0.1676, 0.2748], ["C", "4a", 0.3083, 0.4454, 0.3812], ["C", "4a", 0.359, 0.3587, 0.4332], ["C", "4a", 0.4199, 0.2136, 0.3061], ["C", "4a", 0.4243, 0.2383, 0.1823], ["H", "4a", 0.0576, 0.0028, 0.0231], ["H", "4a", 0.0887, 0.3868, 0.2523], ["H", "4a", -0.0067, 0.1038, 0.3268], ["H", "4a", 0.202, 0.1369, 0.4547], ["H", "4a", 0.2896, 0.0688, 0.1761], ["H", "4a", 0.3049, 0.3198, 0.4101], ["H", "4a", 0.5162, 0.2273, 0.4031], ["O", "4a", 0.236, 0.4716, 0.8249], ["O", "4a", 0.4889, 0.0271, 0.6899], ["N", "4a", 0.1851, 0.175, 0.6303], ["N", "4a", 0.1704, 0.4848, 0.2925], ["N", "4a", 0.185, 0.1675, 0.138], ["N", "4a", 0.1936, 0.1284, 0.3558], ["N", "4a", 0.2803, 0.2113, 0.0799]], "relaxed_in": "r²SCAN+rVV10", "before_relaxation": {"source": "a measured one from the Crystallography Open Database", "space_group": "Cc", "cell": {"a": 3.768, "b": 27.344, "c": 10.129, "beta": 96.2}, "sites": [["C", "4a", 0, 0.0443, 0], ["C", "4a", 0.0412, 0.1292, 0.0551], ["C", "4a", 0.0491, 0.2161, 0.6591], ["C", "4a", 0.1277, 0.0807, 0.0872], ["C", "4a", 0.2178, 0.3951, 0.3499], ["C", "4a", 0.2526, 0.1686, 0.2755], ["C", "4a", 0.3026, 0.4435, 0.3847], ["C", "4a", 0.3432, 0.3589, 0.4376], ["C", "4a", 0.4021, 0.2133, 0.3076], ["C", "4a", 0.4122, 0.2365, 0.1848], ["H", "4a", 0.0492, 0.0117, 0.0203], ["H", "4a", 0.0816, 0.3876, 0.2704], ["H", "4a", 0.0851, 0.1043, 0.3227], ["H", "4a", 0.2323, 0.1331, 0.4409], ["H", "4a", 0.2684, 0.0731, 0.1656], ["H", "4a", 0.2935, 0.3263, 0.4171], ["H", "4a", 0.4791, 0.2255, 0.3915], ["O", "4a", 0.2459, 0.4756, 0.8242], ["O", "4a", 0.4839, 0.0286, 0.6927], ["N", "4a", 0.1621, 0.1785, 0.636], ["N", "4a", 0.1649, 0.482, 0.2934], ["N", "4a", 0.18, 0.1676, 0.1408], ["N", "4a", 0.1812, 0.1306, 0.3563], ["N", "4a", 0.2762, 0.2103, 0.0828]]}}, "values": {"formation_energy_eV_per_atom": 0.03, "energy_above_hull_meV_per_atom": 393, "cohesive_energy_eV_per_atom": 5.1, "band_gap_eV": 1.56, "gap_is_direct": false, "least_direct_gap_eV": 1.58, "density_g_per_cm3": 1.57, "volume_Å3_per_atom": 10.1, "magnetic_order": "none", "covalent_groups_of_non_metals_per_formula_unit": {"C10H7N5O2": 1}, "dimensions_of_bonding": 0, "is_polar": true, "nearest_neighbours_Å": {"H–N": 1.01, "C–H": 1.08, "C–N": 1.16, "O–N": 1.23, "N–N": 1.36}, "neighbours": {"C1, C4, C5, C8 and C9": "1 H at 1.08 Å and 2 C at 1.38 to 1.41 Å (C–C–C 104 to 120°)", "C2, C7 and C10": "2 C at 1.39 to 1.41 Å and 1 N at 1.33 to 1.45 Å", "C3": "1 N at 1.16 Å and 1 C at 1.41 Å (N–C–C 179°)", "C6": "2 N at 1.36 and 1.38 Å and 1 C at 1.39 Å", "H1, H2, H5, H6 and H7": "1 C at 1.08 Å", "H3": "1 N at 1.01 Å, facing 1 O at 2.22 Å (N–H···O 153°)", "H4": "1 N at 1.01 Å, facing 1 N at 2.04 Å (N–H···N 163°)", "O1 and O2": "1 N at 1.23 Å", "N1": "1 C at 1.16 Å", "N2": "2 O at 1.23 Å (123° apart) and 1 C at 1.45 Å", "N3": "1 N at 1.36 Å and 2 C at 1.38 and 1.41 Å", "N4": "2 H at 1.01 Å (114° apart) and 1 C at 1.36 Å", "N5": "1 C at 1.33 Å and 1 N at 1.36 Å (C–N–N 104°)"}, "lowest_mixture_of_other_formulas": [{"formula": "NH4CH2O2N", "space_group": "Ibam", "share_of_atoms": 0.458, "formation_energy_eV_per_atom": -0.731, "structure_is_from": "the Materials Project"}, {"formula": "C", "share_of_atoms": 0.354}, {"formula": "C3H6N6", "space_group": "P2_1/c", "share_of_atoms": 0.104, "formation_energy_eV_per_atom": -0.23}, {"formula": "N2", "space_group": "P4_2/mnm", "share_of_atoms": 0.083, "formation_energy_eV_per_atom": -0.047, "structure_is_from": "the Materials Project"}], "energy_above_that_mixture_meV_per_atom": 393}, "measured": ["Measured at an unlisted temperature: a = 3.768 Å, b = 27.344 Å, c = 10.129 Å and β = 96.20° (Jiang et al., Acta Crystallographica E, 2012; COD 2233187). The relaxed volume is 6.6% smaller. In the measured cell, the relaxed fractional coordinates put every atom but H within 0.14 Å of its measured place, and every H within 0.40 Å. A measured place of H is often rough, above all where it was found with X-rays, which hardly see H and put it too near the atom that it is bonded to.", "Measured: volume 10.81 Å³/atom (293 K, diffraction)."], "notes_on_the_results": {"notes": ["DFT reaches this structure both by itself and after a learned potential has taken the relaxation's first steps. No distortion of lower symmetry was looked for, except any that an order of spins or orbitals brings, so the crystal may be unstable against one.", "Its volume ends 7% smaller than in the measured structure from which it began. The calculation leaves out thermal and zero-point expansion.", "The strongest bonds, judged by their lengths, form separate C₁₀H₇O₂N₅ groups, and the shortest contact between those is H–N at 2.04 Å. Between atoms other than H it is N–N at 3.02 Å.", "No moments survive from a start with parallel spins.", "The band gap is indirect, from the zone-boundary point k = (0, 1, 0) to a point near k = (0.16, 0.07, 0.17). The least direct gap lies at Γ. Here k is in the reciprocal axes of the conventional cell.", "In our tests on crystals of molecules, so narrow a gap in r²SCAN+rVV10 was typically 25 to 40% narrower than HSE06's, which may itself be too narrow."]}, "run_times": {"relaxation_and_ground_state": ["The learned potential PET-MAD, first guess at the structure, which DFT may not use (48 atoms): 21 s on 4 vCPUs (Intel Xeon).", "r²SCAN+rVV10 single point, 2 runs (48 atoms, 24 k-points, spin-polarised): 15 to 20 s each on 16 vCPUs.", "r²SCAN+rVV10 relaxation, 4 runs (48 atoms): from 12 s (45 k-points, 2 steps) to 56 s (24 k-points, 14 steps) on 16 vCPUs, summing to 1.9 min.", "r²SCAN+rVV10 single point with band energies, 3 runs (48 atoms, 45 k-points): from 13 s (bands at 17 k-points) to 21 s (bands at 55 k-points) on 16 vCPUs, summing to 54 s.", "Together these used 55 vCPU-minutes."]}}